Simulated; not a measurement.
{"formula": "Ca2Ni3CuP4", "space_group": "P-4m2", "property": "electric field gradients and quadrupole couplings", "method": {"name": "r²SCAN", "program": "our DFT code", "known_error": "In our tests on 74 crystals, 83 quadrupole couplings of various elements lay typically 10% from the measured ones, and within 25% four times in five, though small ones can be far off."}, "notes": ["The gradients are for atoms at rest. Vzz is the tensor's principal value of largest size. A coupling is the size of eQVzz/h, for the isotope's tabulated quadrupole moment Q (Stone, IAEA, INDC(NDS)-0833, 2021). A site's number counts its element's sites in the structure's order."], "caution": "Some of these results are doubtful; see the notes after them.", "structure": {"cell": {"a": 3.963, "c": 9.303}, "sites": [["Ca", "2g", 0, 0.5, 0.2537], ["Ni", "1a", 0, 0, 0], ["Ni", "2g", 0, 0.5, 0.6165], ["Cu", "1b", 0.5, 0.5, 0], ["P", "1c", 0.5, 0.5, 0.5], ["P", "1d", 0, 0, 0.5], ["P", "2g", 0, 0.5, 0.862]], "relaxed_in": "r²SCAN", "starting_structure": "a calculated one from the Alexandria database"}, "values": {"sites": {"Ca": {"Vzz_1e21_V_per_m2": 0.71, "asymmetry": 0.4, "isotope": "43Ca", "quadrupole_coupling_size_MHz": 0.7, "highest_NQR_line_MHz": 0.148}, "Ni1": {"Vzz_1e21_V_per_m2": null}, "Ni2": {"Vzz_1e21_V_per_m2": -2.11, "asymmetry": 0.34, "isotope": "61Ni", "quadrupole_coupling_size_MHz": 8.25, "highest_NQR_line_MHz": 4.2}, "Cu": {"Vzz_1e21_V_per_m2": 0.19, "asymmetry": 0.0, "Vzz_axis": "along c", "isotope": "63Cu", "quadrupole_coupling_size_MHz": 1.0, "highest_NQR_line_MHz": 0.5}, "P1": {"Vzz_1e21_V_per_m2": -6.08, "asymmetry": 0.0}, "P2": {"Vzz_1e21_V_per_m2": -6.25, "asymmetry": 0.0}, "P3": {"Vzz_1e21_V_per_m2": -0.23, "asymmetry": 0.58}}}, "ground_state": {"method": "r²SCAN", "program": "our DFT code", "energy_above_hull_meV_per_atom": 33, "magnetic_order": "none"}, "notes_on_the_results": {"notes": ["In 10²¹ V/m², Vzz comes out as +0.02 (asymmetry 0.00) at Ni1. That isn't given as a value, since it changes much with the k-points.", "At Cu, a coarser mesh of k-points changes the gradient by 10%.", "By Löwdin's projections, Cu's d orbitals hold 9.69 electrons, and dxy + dx²−y² − (dxz + dyz)/2 − dz² is +0.01, with z along the axis of Vzz. These counts move charge from anions to cations, so they compare only between sites with like neighbours, and to about 0.03 electron. A positive imbalance makes Vzz more positive, but uneven p orbitals, which aren't counted, often outweigh it.", "The gradient at Ni2 is less sure than the known error says. In our repeats of gradients over 0.3 × 10²¹ V/m² that passed our other checks, our DFT code's and VASP's sizes differed by over a quarter at 17 of 48 sites of Ni and 12 of 44 of Ir, against 4% of all others.", "At Ca, Ni2, P1, P2 and P3, a coarser mesh of k-points may change the gradient by up to a quarter, or by 0.04 × 10²¹ V/m² where it is small."]}, "run_times": {"this_property": ["Our DFT code, r²SCAN single point with electric field gradients (10 atoms, 2,700 k-points): 27 s on 16 vCPUs (AMD EPYC).", "Our DFT code, r²SCAN single point with electric field gradients (10 atoms, 1,280 k-points): 65 s on 4 vCPUs (AMD EPYC).", "Our DFT code, r²SCAN single point (10 atoms, 588 k-points): 41 s on 4 vCPUs (AMD EPYC).", "Together these used 14 vCPU-minutes."]}}